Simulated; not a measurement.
{"material": "amorphous SiO₂/largely crystalline HfO₂ with an oxide layer of 75% Zr and 25% Nd", "family": "dipole layers between amorphous silica and largely crystalline hafnia", "design": {"dopant": "Zr", "codopant": "Nd", "share": 25}, "added_cations_1e14_per_cm2": {"Nd": 1.81, "Zr": 5.44}, "method": "Learned potentials made this structure. NEP89 quenched the two films, and PET-MAD relaxed them, and then, with every mass set to 25 u, melted the middle of the stack at 5000 K, held it at 3200 K for 4.5 ps, cooled it to 1400 K in 9 ps and then to 100 K, and relaxed it. r²SCAN in our DFT code at 500 eV (PAW, Γ point, dipole correction) then relaxed it for up to 12 steps, towards 0.12 eV/Å. Atoms tagged 0 stayed where the potentials put them, and those tagged 2 moved as one body. The undoped stacks' and crystalline oxides' values were calculated beforehand in our DFT code, with the same PAW files. A threshold shift is the vacuum step of a blank, which is the same stack with a layer of HfO₂, less this stack's. The learned potential is poor for open 4f shells, so it melted La in place of Nd, and only the DFT relaxation tells the two apart. There Nd is trivalent, with its 4f electrons held in the core, so their levels are left out of the gap.", "check_against_measurements": "This method missed its check: for six elements, differences between mean shifts were 0.32 V off, where 0.25 was allowed and predicting no change gives 0.44. That supports a large change's direction, and not its size. The other quantities are unchecked. No measured shift was compared for Nd. No measured shift was compared for Zr.", "limits": "There is no silicon channel, gate metal or fixed charge, and the layer was put at the interface by hand. The potentials have no explicit long-range electrostatics. PET-MAD's energies favour large dipoles more than r²SCAN's do, so it probably exaggerates differences between layers. The slab's free faces can set its gap. The melt's height is fixed by an assumed volume for each oxide, which the added thickness mostly repeats.", "note": "This is one small glass. Its step scatters from glass to glass by 0.6 to 1.2 V, depending on the layer, so only the mean of many is a prediction. A state's shares are as our DFT code divides it among the atoms, and another division would give other shares.", "caution": "Some of these results are doubtful; see the notes after them.", "zero_of_the_shifts": "The blank only adds HfO₂ to HfO₂, which should shift nothing, yet its vacuum step lies 0.26 ± 0.05 V from that of the stack with no layer, for an unknown cause. So the zero of these shifts is unsure by about that much, and those from the blank were mostly more negative than the measured ones. This layer's mean shift is negative from the blank and positive from the stack with no layer, so the calculation doesn't show which way it moves a threshold.", "threshold_shift_of_all_cells_V": {"mean": -0.208, "standard_error": 0.073, "cells": 128, "mean_from_the_stack_with_no_layer": 0.056}, "r2SCAN": {"vacuum_step_hafnia_less_silica_eV": -2.329, "slab_gap_eV": 3.441, "highest_filled_state_shares": {"Si": 0.05, "O": 0.95, "Hf": 0.0, "Nd": 0.0, "Zr": 0.0}, "lowest_empty_state_shares": {"Si": 0.0, "O": 0.37, "Hf": 0.4, "Nd": 0.0, "Zr": 0.22}, "threshold_shift_V": 0.801, "largest_force_left_eV_per_angstrom": 0.049, "dopants": {"Nd": {"effective_coordination_number": 4.02, "oxygen_bond_angstrom": 2.306, "share_of_its_oxygens_on_Si": 0.43, "share_of_its_oxygens_on_Hf": 0.29}, "Zr": {"effective_coordination_number": 5.25, "oxygen_bond_angstrom": 2.072, "share_of_its_oxygens_on_Si": 0.26, "share_of_its_oxygens_on_Hf": 0.56}}, "Si_O_Si_bridges": 44, "oxygens_on_one_Si": 9, "O_O_bonds": 0}, "structure_from_the_learned_potentials": {"cell_angstrom": [10.5, 10.5, 29.0], "elements": "Si O O O O O O O O O Si O Si O O Si Si Si O O O O Si O O O O O Si O O Si O O O Si Si O O O O O O O O Si O Si O O Si Si Si O Si Si Si Si O O Si O O Si O O O Si O O Si O O O Hf Hf Hf O O Hf Hf O O O O Hf O O O Hf O O Hf O O O Hf O O Hf Hf Hf O Hf O O O O Hf O Hf O O O Hf Hf O O O O Hf O Hf O Hf O O O O Hf O O O O O O O Hf O O O O Hf Hf O O O Nd Zr O O O O Zr Zr Nd Zr O Zr O O O O O Zr O O", "tags": "10111111100010110000100100100100111111000100100010111111100011001100011121121111111122221112121212122121122122222111212221212212122211211121122211111111111111111111111", "positions_angstrom": [[8.406, 6.91, 11.378], [1.604, 3.578, 8.578], [8.905, 1.47, 9.894], [2.314, 3.01, 11.226], [6.876, 4.376, 14.381], [8.126, 9.563, 9.624], [7.317, 3.01, 11.356], [5.826, 4.945, 10.243], [5.573, 9.504, 10.394], [5.848, 6.997, 8.941], [1.526, 3.075, 7.045], [8.261, 9.441, 5.314], [8.288, 1.701, 11.407], [1.726, 1.472, 6.98], [0.728, 5.107, 10.627], [0.876, 6.686, 11.008], [8.939, 3.014, 5.96], [4.393, 4.19, 6.987], [9.164, 0.213, 7.437], [5.529, 4.785, 5.929], [6.82, 1.554, 14.764], [5.599, 0.946, 6.143], [9.341, 0.075, 5.82], [9.991, 7.253, 11.731], [7.541, 5.536, 7.499], [2.897, 3.779, 6.382], [4.92, 3.814, 12.445], [0.413, 10.182, 5.558], [8.28, 0.438, 8.758], [2.018, 7.059, 12.084], [4.138, 5.215, 8.22], [7.196, 8.347, 5.946], [4.453, 6.484, 13.169], [7.388, 0.359, 11.77], [2.87, 9.519, 10.096], [3.781, 2.661, 11.835], [2.081, 8.573, 8.997], [8.346, 6.572, 14.952], [1.435, 9.415, 7.798], [3.192, 10.084, 5.91], [8.231, 4.339, 5.257], [9.34, 1.77, 12.611], [5.116, 2.912, 7.683], [6.744, 0.899, 8.473], [8.313, 6.665, 9.784], [7.1, 5.345, 5.939], [7.702, 2.66, 6.984], [7.386, 6.855, 8.442], [3.475, 7.842, 8.517], [7.171, 6.848, 5.259], [1.995, 4.198, 10.07], [4.62, 5.963, 9.617], [5.853, 3.59, 11.048], [7.964, 5.766, 12.413], [4.346, 9.037, 9.421], [8.179, 5.248, 13.978], [7.086, 9.536, 10.874], [1.708, 10.411, 6.541], [7.702, 8.119, 7.476], [9.097, 1.572, 5.169], [4.536, 6.212, 14.738], [3.588, 8.946, 12.95], [4.488, 10.1, 8.139], [6.295, 1.896, 7.281], [1.005, 7.565, 9.642], [4.815, 2.373, 10.59], [5.653, 8.899, 5.964], [4.717, 10.113, 6.53], [10.487, 3.394, 6.471], [3.238, 5.19, 10.334], [3.603, 7.515, 12.22], [4.342, 7.328, 10.76], [4.54, 5.905, 23.831], [0.934, 5.837, 19.945], [4.971, 5.84, 18.65], [5.979, 9.408, 22.304], [10.192, 2.298, 18.291], [3.503, 5.827, 20.07], [0.928, 5.949, 16.595], [7.495, 0.7, 19.677], [2.397, 7.592, 19.763], [8.959, 0.433, 18.098], [6.262, 2.383, 20.179], [8.706, 5.96, 19.796], [2.098, 5.907, 23.78], [0.729, 2.407, 22.299], [9.791, 9.407, 23.831], [4.864, 0.658, 22.013], [3.653, 7.356, 18.055], [4.95, 2.483, 18.122], [8.808, 2.341, 19.802], [10.113, 7.657, 22.016], [4.766, 9.214, 18.008], [4.865, 7.656, 22.018], [4.514, 2.332, 16.18], [10.114, 4.158, 22.015], [10.211, 9.438, 18.694], [2.098, 2.407, 23.772], [6.378, 9.588, 16.78], [8.645, 4.156, 23.408], [5.982, 2.407, 22.309], [7.662, 4.098, 19.678], [9.791, 5.906, 23.831], [7.586, 7.67, 19.703], [1.02, 7.906, 18.218], [4.864, 4.156, 22.017], [2.14, 0.655, 21.817], [0.996, 8.772, 15.011], [0.73, 5.908, 22.305], [2.099, 9.411, 23.778], [3.392, 4.154, 23.405], [7.35, 2.41, 23.787], [7.392, 4.152, 21.824], [6.711, 1.46, 17.879], [2.317, 4.072, 19.68], [7.411, 7.829, 16.22], [7.392, 0.662, 21.824], [3.422, 9.316, 16.443], [7.391, 7.657, 21.823], [4.54, 9.406, 23.828], [3.392, 0.655, 23.403], [8.919, 7.734, 17.862], [5.979, 5.906, 22.307], [6.294, 7.388, 18.096], [3.394, 7.655, 23.406], [7.349, 9.41, 23.778], [6.232, 9.462, 19.89], [2.142, 4.158, 21.819], [3.478, 9.266, 19.772], [8.644, 7.656, 23.407], [9.793, 2.405, 23.828], [10.113, 0.656, 22.013], [1.007, 9.4, 20.242], [0.98, 2.424, 20.124], [4.54, 2.404, 23.831], [3.525, 2.485, 19.727], [4.134, 0.603, 18.336], [2.511, 0.638, 19.686], [7.35, 5.908, 23.78], [3.851, 1.804, 13.203], [6.211, 4.237, 18.257], [2.142, 7.656, 21.822], [0.729, 9.407, 22.303], [8.645, 0.656, 23.408], [9.495, 4.317, 14.064], [8.473, 9.429, 15.356], [1.03, 0.576, 18.26], [2.916, 0.014, 14.405], [1.996, 7.86, 16.367], [5.676, 7.023, 15.517], [9.118, 4.147, 18.107], [1.581, 3.228, 15.04], [6.228, 5.949, 20.228], [10.206, 5.833, 18.28], [2.383, 4.536, 16.196], [9.888, 9.439, 13.537], [10.312, 2.514, 14.349], [7.61, 8.288, 11.807], [5.434, 2.979, 14.459], [4.352, 4.638, 15.159], [8.773, 9.334, 20.052], [3.021, 6.503, 15.34], [1.162, 3.803, 17.958], [9.521, 1.966, 16.145], [7.712, 0.681, 16.235], [3.643, 4.371, 17.927], [0.755, 0.686, 13.945]]}, "structure_after_r2SCAN": {"cell_angstrom": [10.5, 10.5, 29.0], "elements": "Si O O O O O O O O O Si O Si O O Si Si Si O O O O Si O O O O O Si O O Si O O O Si Si O O O O O O O O Si O Si O O Si Si Si O Si Si Si Si O O Si O O Si O O O Si O O Si O O O Hf Hf Hf O O Hf Hf O O O O Hf O O O Hf O O Hf O O O Hf O O Hf Hf Hf O Hf O O O O Hf O Hf O O O Hf Hf O O O O Hf O Hf O Hf O O O O Hf O O O O O O O Hf O O O O Hf Hf O O O Nd Zr O O O O Zr Zr Nd Zr O Zr O O O O O Zr O O", "tags": "10111111100010110000100100100100111111000100100010111111100011001100011121121111111122221112121212122121122122222111212221212212122211211121122211111111111111111111111", "positions_angstrom": [[8.363, 6.834, 11.35], [1.604, 3.578, 8.578], [8.884, 1.48, 9.865], [2.22, 2.929, 11.143], [6.724, 4.134, 14.175], [8.133, 9.548, 9.616], [7.194, 2.937, 11.305], [5.785, 4.923, 10.252], [5.542, 9.435, 10.365], [5.848, 6.997, 8.941], [1.526, 3.075, 7.045], [8.261, 9.441, 5.314], [8.178, 1.65, 11.334], [1.726, 1.472, 6.98], [0.677, 5.085, 10.598], [0.823, 6.66, 10.967], [8.939, 3.014, 5.96], [4.393, 4.19, 6.987], [9.164, 0.213, 7.437], [5.529, 4.785, 5.929], [6.653, 1.327, 14.486], [5.599, 0.946, 6.143], [9.341, 0.075, 5.82], [9.939, 7.213, 11.725], [7.541, 5.536, 7.499], [2.897, 3.779, 6.382], [4.763, 3.646, 12.331], [0.413, 10.182, 5.558], [8.28, 0.438, 8.758], [1.962, 7.02, 12.034], [4.138, 5.215, 8.22], [7.196, 8.347, 5.946], [4.353, 6.239, 12.969], [7.309, 0.303, 11.71], [2.844, 9.484, 10.082], [3.68, 2.484, 11.67], [2.056, 8.546, 8.976], [8.159, 6.267, 14.902], [1.435, 9.415, 7.798], [3.192, 10.084, 5.91], [8.231, 4.339, 5.257], [9.25, 1.662, 12.504], [5.116, 2.912, 7.683], [6.744, 0.899, 8.473], [8.327, 6.633, 9.759], [7.1, 5.345, 5.939], [7.702, 2.66, 6.984], [7.386, 6.855, 8.442], [3.442, 7.831, 8.468], [7.171, 6.848, 5.259], [1.957, 4.182, 10.057], [4.606, 5.95, 9.609], [5.738, 3.515, 10.955], [7.907, 5.662, 12.332], [4.31, 9.009, 9.386], [8.04, 5.012, 13.854], [7.049, 9.475, 10.824], [1.708, 10.411, 6.541], [7.702, 8.119, 7.476], [9.097, 1.572, 5.169], [4.342, 5.947, 14.531], [3.61, 8.79, 12.965], [4.488, 10.1, 8.139], [6.295, 1.896, 7.281], [0.956, 7.558, 9.62], [4.726, 2.31, 10.415], [5.653, 8.899, 5.964], [4.717, 10.113, 6.53], [10.487, 3.394, 6.471], [3.205, 5.152, 10.323], [3.555, 7.415, 12.155], [4.291, 7.302, 10.694], [4.185, 5.57, 23.495], [0.604, 5.523, 19.597], [4.672, 5.523, 18.326], [5.624, 9.073, 21.968], [9.889, 1.987, 18.006], [3.183, 5.503, 19.742], [0.688, 5.661, 16.299], [7.172, 0.381, 19.359], [2.071, 7.261, 19.419], [8.661, 0.134, 17.822], [5.913, 2.056, 19.851], [8.389, 5.632, 19.458], [1.744, 5.572, 23.444], [0.374, 2.072, 21.963], [9.436, 9.072, 23.495], [4.509, 0.323, 21.677], [3.35, 7.026, 17.724], [4.64, 2.156, 17.841], [8.475, 2.031, 19.51], [9.758, 7.322, 21.68], [4.478, 8.888, 17.71], [4.51, 7.321, 21.682], [4.242, 1.962, 15.881], [9.76, 3.823, 21.679], [9.9, 9.122, 18.376], [1.744, 2.073, 23.436], [6.119, 9.341, 16.541], [8.29, 3.821, 23.072], [5.627, 2.072, 21.973], [7.346, 3.781, 19.346], [9.436, 5.572, 23.495], [7.293, 7.354, 19.404], [0.729, 7.628, 17.864], [4.51, 3.821, 21.681], [1.785, 0.32, 21.481], [0.772, 8.506, 14.685], [0.375, 5.573, 21.969], [1.744, 9.076, 23.442], [3.038, 3.82, 23.069], [6.995, 2.075, 23.451], [7.038, 3.818, 21.488], [6.43, 1.193, 17.577], [1.992, 3.749, 19.356], [7.167, 7.596, 15.986], [7.037, 0.328, 21.488], [3.145, 9.051, 16.169], [7.036, 7.322, 21.487], [4.185, 9.071, 23.492], [3.038, 0.32, 23.067], [8.626, 7.45, 17.594], [5.624, 5.571, 21.971], [5.997, 7.099, 17.826], [3.039, 7.32, 23.07], [6.994, 9.076, 23.442], [5.909, 9.146, 19.6], [1.788, 3.824, 21.483], [3.158, 8.926, 19.448], [8.289, 7.322, 23.071], [9.438, 2.071, 23.492], [9.758, 0.322, 21.677], [0.684, 9.062, 19.916], [0.643, 2.108, 19.803], [4.185, 2.07, 23.495], [3.184, 2.154, 19.428], [3.854, 0.28, 18.065], [2.203, 0.302, 19.364], [6.995, 5.573, 23.444], [3.774, 1.542, 12.976], [5.908, 3.923, 17.927], [1.787, 7.322, 21.486], [0.374, 9.072, 21.967], [8.29, 0.322, 23.072], [9.374, 4.118, 13.957], [8.231, 9.175, 15.089], [0.741, 0.256, 17.939], [2.752, -0.116, 14.264], [1.736, 7.575, 16.026], [5.427, 6.801, 15.327], [8.8, 3.822, 17.789], [1.512, 2.954, 14.721], [5.905, 5.611, 19.905], [9.893, 5.498, 17.913], [2.172, 4.277, 15.915], [9.701, 9.297, 13.32], [10.181, 2.298, 14.196], [7.583, 8.229, 11.773], [5.263, 2.734, 14.256], [4.216, 4.392, 15.034], [8.462, 9.021, 19.748], [2.78, 6.205, 15.019], [0.849, 3.497, 17.632], [9.299, 1.681, 15.923], [7.464, 0.411, 15.968], [3.351, 4.019, 17.653], [0.617, 0.476, 13.778]]}, "notes_on_the_results": {"known_limit": "Where our DFT code holds a lanthanide's 4f shell in the core, it uses pslibrary's PAW files with an added f projector. That projector was set by agreement with VASP, so a repeat in VASP isn't wholly independent. "}, "run_times": ["melt and quench of 2 cells with the learned potential PET-MAD, 64 runs (167 atoms): 2,151 to 5,577 s each on 4 vCPUs (AMD EPYC, Intel Xeon).", "r²SCAN relaxation in our DFT code, 128 runs (167 atoms): 138 to 775 s each on 16 vCPUs (AMD EPYC, Intel Xeon).", "HSE06 single point in our DFT code, 4 runs (167 atoms): 468 to 963 s each on 16 vCPUs (AMD EPYC, Intel Xeon)."]}